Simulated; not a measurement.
{"formula": "Li12Mn2O9", "space_group": "P1", "property": "band gap", "method": {"name": "HSE06, without phonons or spin–orbit coupling", "program": "dft", "known_error": "In our tests on 44 magnetic insulators of 3d metals, HSE06 missed the measured gap, mostly an edge of absorption, by 0.7 eV on average, and was usually too wide."}, "notes": ["The least direct gap is taken within one spin.", "HSE06's band edges were sought on its k-mesh, at points where the ground state's bands lie at or near their edges, and where its own levels pointed to a narrower gap. So a place that symmetry doesn't fix is usually taken from those bands, and is only rough.", "Excitations within a partly filled d shell can absorb light far below this gap.", "Coordinates of k are in the reciprocal axes of the conventional cell.", "The remaining notes are on the crystal's structure and ground state.", "r²SCAN+U can choose the wrong magnetic order, or give one to a crystal that really has none."], "values": {"band_gap_eV": 2.57, "gap_type": "indirect", "valence_top_at": "zone-boundary point k = (0.5, 0.5, 0.5)", "conduction_bottom_at": "near k = (0.43, 0.17, −0.36)", "least_direct_gap_eV": 2.61, "least_direct_gap_at": "zone-boundary point k = (0.5, 0.5, 0.5)", "sizes_of_the_largest_moments_within_atomic_spheres_μB": {"Mn": 3.12}}, "structure": {"cell": {"a": 5.569, "b": 5.659, "c": 8.019, "alpha": 87.54, "beta": 87.01, "gamma": 62.47}, "sites": [["Li", "1a", 0, 0, 0], ["Li", "1a", 0.0087, 0.6605, 0.8278], ["Li", "1a", 0.0454, 0.3683, 0.1356], ["Li", "1a", 0.2721, 0.0946, 0.8186], ["Li", "1a", 0.3176, 0.9726, 0.3112], ["Li", "1a", 0.3423, 0.7148, 0.6578], ["Li", "1a", 0.5973, 0.1108, 0.1425], ["Li", "1a", 0.6621, 0.4035, 0.3221], ["Li", "1a", 0.6742, 0.9808, 0.6606], ["Li", "1a", 0.6935, 0.3345, 0.8066], ["Li", "1a", 0.9235, 0.7464, 0.3219], ["Li", "1a", 0.9748, 0.059, 0.5108], ["Mn", "1a", 0.2762, 0.366, 0.4985], ["Mn", "1a", 0.5926, 0.705, 0.0147], ["O", "1a", 0.0226, 0.3329, 0.3732], ["O", "1a", 0.2559, 0.7031, 0.4235], ["O", "1a", 0.3186, 0.0412, 0.0622], ["O", "1a", 0.3619, 0.3584, 0.7183], ["O", "1a", 0.6125, 0.0768, 0.4094], ["O", "1a", 0.6233, 0.7129, 0.7768], ["O", "1a", 0.7222, 0.3474, 0.0653], ["O", "1a", 0.8918, 0.7454, 0.0891], ["O", "1a", 0.9972, 0.9976, 0.7475]], "relaxed_in": "r²SCAN+U (U = 1.7 eV on Mn)", "starting_structure": "a calculated one from the Materials Project"}, "ground_state": {"method": "r²SCAN+U", "program": "dft", "energy_above_hull_meV_per_atom": 91, "band_gap_eV": 1.2, "magnetic_order": "ferromagnetic"}, "notes_on_the_results": {"notes": ["Both edges belong to the majority spin."]}, "run_times": {"this_property": ["HSE06 single point with band energies (23 atoms, 40 k-points, bands at 6 k-points, spin-polarised): 35 s on 16 vCPUs (AMD EPYC)."]}}